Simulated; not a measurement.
{"formula": "HgF", "space_group": "I4/mmm", "property": "relaxed structure and ground state", "method": {"name": "PBE0", "program": "dft", "in_general": "The crystal is relaxed with density functional theory in a plane-wave PAW code, using PBE0, a hybrid functional with a quarter of exact exchange, with spin. DFT starts from a learned potential's guess (PET-MAD or PET-OMat) where that lies near the starting structure, and from the starting structure too where the guess goes far. A few collinear magnetic orders are tried wherever a moment survives, and the relaxation keeps the starting symmetry unless such an order lowers it. All this is at 0 K, for perfectly ordered crystals, without zero-point energy, spin–orbit coupling, a Hubbard U or long-range dispersion forces. Here r²SCAN relaxes each crystal first and searches its magnetic orders. PBE0 then relaxes it again on a coarser k-mesh, and its energy is corrected to the usual mesh by the change that r²SCAN shows between the two. In HSE06, where we tested it, that leaves an error of about 2 meV per atom in an insulator, and up to 20 in a metal. Where both functionals give a crystal no moments and a gap of over 0.15 eV, and r²SCAN shows that the coarser mesh displaces its structure, that is corrected in the same way."}, "structure": {"cell": {"a": 3.814, "c": 10.878}, "sites": [["Hg", "4e", 0, 0, 0.1167], ["F", "4e", 0, 0, 0.3108]], "relaxed_in": "PBE0", "starting_structure": "a measured one from the Crystallography Open Database", "before_relaxation": {"space_group": "I4/mmm", "cell": {"a": 3.66, "c": 10.9}, "sites": [["Hg", "4e", 0, 0, 0.111], ["F", "4e", 0, 0, 0.323]]}}, "values": {"volume_Å3_per_atom": 19.78, "density_g_per_cm3": 9.22, "formation_energy_eV_per_atom": -1.284, "band_gap_eV": 3.56, "least_direct_gap_eV": 4.56, "magnetic_order": "none"}, "measured": ["Measured at an unlisted temperature: a = 3.660 Å and c = 10.900 Å (Wyckoff, Crystal Structures, volume 1, 1963; COD 9008977). The relaxed volume is 8.4% larger. In the measured cell, the relaxed fractional coordinates put every atom within 0.14 Å of its measured place."], "notes_on_the_results": {"notes": ["Relaxed HgF: space group I4/mmm, 4 atoms in the primitive cell, 19.78 Å³ per atom, 9.22 g/cm³", "Neighbours: Hg has 1 F at 2.11 Å and 1 Hg at 2.54 Å (F–Hg–Hg 180°) [4 more F at 2.81 Å]. F has 1 Hg at 2.11 Å.", "The strongest bonds, judged by their lengths, form separate Hg₂F₂ groups, and the shortest contact between those is Hg–F at 2.81 Å.", "Formation energy: −1.284 eV per atom, from bcc Hg (space group Im-3m; PBE0 puts this form 18 meV per atom lower than α-Hg) and F₂ molecules.", "Magnetism: no moments.", "r²SCAN had relaxed the crystal to 18.48 Å³ per atom.", "Band gap (PBE0): 3.56 eV, indirect, from a point near k = (0.42, 0.42, 0.92) to the zone-boundary point k = (0, 0, 1). The least direct gap is 4.56 eV, at the zone-boundary point k = (0, 0, 1). On this structure r²SCAN's gap is 2.36 eV, and its least direct gap is 3.13 eV. Here k is in the reciprocal axes of the conventional cell."]}, "run_times": {"this_calculation": ["r²SCAN single point, 3 runs (4 atoms): from 3 s (147 k-points, spin-polarised) to 5 s (75 k-points) on 4 vCPUs, summing to 11 s.", "r²SCAN relaxation, 2 runs (4 atoms): 4 s (147 k-points, 7 steps) and 4 s (512 k-points, 2 steps) on 4 vCPUs (AMD EPYC).", "PBE0 relaxation (4 atoms, 75 k-points, 9 steps): 14 s on 16 vCPUs (AMD EPYC).", "r²SCAN single point with band energies, 2 runs (4 atoms, 147 k-points): 3 s (bands at 12 k-points) and 4 s (bands at 88 k-points) on 4 vCPUs (AMD EPYC).", "PBE0 single point with band energies (4 atoms, 147 k-points, bands at 2 k-points): 7 s on 16 vCPUs (AMD EPYC).", "Together these used 7.3 vCPU-minutes."]}}